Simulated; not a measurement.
{"formula": "Ba2BiCoO5", "space_group": "Cmc2_1", "property": "effective masses", "method": {"name": "r²SCAN+U without spin–orbit coupling or phonons, as the bare bands' conductivity masses, averaged over each edge's carriers at 300 K", "program": "The DFT code and BoltzTraP2 26.3.1"}, "notes": ["A carrier's mass is the harmonic mean over directions.", "The distance to the next band is the least at one k-point, among the states within 0.1 eV of the edge.", "Spin–orbit coupling on its heavy atoms can change the masses markedly.", "The moments are held in their order, which a real crystal may have lost at 300 K. Another order, even of nearly the same energy, can halve or double a heavy mass.", "Values are capped at 50 mₑ. A heavier mass is only rough, and the interpolation's noise can make it far too light.", "These masses can depend strongly on the U, and with the same U two codes differed by a quarter in one of our tests. Real carriers in such a crystal may hop as small polarons, which are left out.", "The remaining notes are on the crystal's structure and ground state.", "In our tests on oxides, the gap in r²SCAN with a U missed measured ones by 0.5 eV on average, and was about as often too wide as too narrow.", "r²SCAN+U can choose the wrong magnetic order, or give one to a crystal that really has none."], "caution": "Some of these results are doubtful; see the notes after them.", "values": {"electron_mass_mₑ": "over 50", "electron_masses_by_direction_mₑ": {"along a": 43, "along c": 48, "along b": "over 50"}, "electron_density_of_states_mass_mₑ": 20, "effective_density_of_conduction_states_at_300_K_per_cm3": 2.2e+21, "distance_to_the_next_conduction_band_of_its_spin_eV": 0.0, "hole_mass_mₑ": 9.0, "hole_masses_by_direction_mₑ": {"along b": 4.8, "along a": 11, "along c": 29}, "hole_density_of_states_mass_mₑ": 10, "effective_density_of_valence_states_at_300_K_per_cm3": 8.1e+20, "distance_to_the_next_valence_band_of_its_spin_eV": 0.0}, "structure": {"cell": {"a": 3.574, "b": 14.265, "c": 12.275}, "sites": [["Ba", "4a", 0, 0.0817, 0], ["Ba", "4a", 0, 0.1565, 0.3062], ["Bi", "4a", 0, 0.1964, 0.5827], ["Co", "4a", 0, 0.4542, 0.2425], ["O", "4a", 0, 0.0151, 0.6889], ["O", "4a", 0, 0.2625, 0.9626], ["O", "4a", 0, 0.3273, 0.2088], ["O", "4a", 0, 0.334, 0.6371], ["O", "4a", 0, 0.4875, 0.874]], "relaxed_in": "r²SCAN+U (U = 2.3 eV on Co)", "starting_structure": "a calculated one from the Alexandria database"}, "ground_state": {"method": "r²SCAN+U", "program": "dft", "energy_above_hull_meV_per_atom": 76, "magnetic_order": "antiferromagnetic"}, "notes_on_the_results": {"notes": ["Electrons: 42.9 mₑ along a, 47.8 along c and 250 along b, with a harmonic mean of 62. Their density-of-states mass, with all bands and valleys, is 19.8 mₑ. At the edge's own wavevector, the next band of its spin lies 0.03 eV higher. Among the states within 0.1 eV of the edge, that vertical distance falls to zero.", "HSE06 puts a band edge in another valley, so the masses may differ from these.", "The gap of these bands, 1.47 eV, is well under HSE06's, 2.61, but HSE06 can overstate the gaps of such compounds, so either may be the nearer.", "The magnetic cell is twice as large as the crystal's primitive cell. That folds the bands, so the next band can be the same one, brought from another wavevector."], "on_the_method": {"known_error": "We have no test on magnets or on bands as narrow as its electrons' and holes', whose masses depend strongly on the functional and the U, and whose real carriers often hop as small polarons."}}, "run_times": {"this_property": ["r²SCAN+U single point with band energies, 6 runs (36 atoms, 60 k-points, spin-polarised): from 64 s (bands at 2 k-points) to 10 min (bands at 320 k-points) on 16 vCPUs, summing to 28 min.", "BoltzTraP2, band interpolation and Boltzmann transport (36 atoms, 16 bands, 319 irreducible k-points): 6 s on 4 vCPUs (AMD EPYC).", "Together these used 7.6 vCPU-hours."]}}